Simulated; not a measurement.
{"material": "amorphous Al₀.₈B₀.₂O₁.₀₉N₀.₂₇ on GaN", "family": "amorphous insulators on GaN and silicon carbide", "design": {"channel": "GaN", "host": "Al", "guest": "B", "share": 0.2, "nitrogen": 0.2}, "what": "one periodic stack of amorphous Al₀.₈B₀.₂O₁.₀₉N₀.₂₇ and GaN(0001), with two interfaces", "formula": "Al48Ga120B12H18N138O72", "method": "Quenched from the melt with the learned potential PET-MAD, and partly relaxed in r²SCAN with the channel's inner planes held. The barriers use this stack's line-up, HSE06 edges for the channel, and dielectric-dependent PBE0 edges for the vibrating glass. The channel is two mirrored halves, whose backs are capped with hydrogen and face each other across a gap.", "check_against_measurements": {"summary": "Barriers for holes were compared with 18 photoemission values from three groups, mostly of simple oxides on GaN. A change of insulator within one group's values was 0.63 eV off, against 1.03 eV for predicting no change, but among the metal oxides alone it was hardly better than predicting no change. Barriers for electrons failed the same check (1.6 eV off, no better than no change), and oxynitrides, the interface's own dipole and the other properties are unchecked.", "properties": {"barrier for holes": {"bar": "missed, with an error in a change of 0.63 eV, where 0.5 was allowed and predicting no change gives 1.03", "least_change_taken_as_resolved": "0.65 eV"}}, "failed": {"barrier for electrons": "an error in a change of 1.63 eV, against a bar of 0.50 and 1.60 for predicting no change"}}, "known_limit": "Against 12 measured cases on GaN and SiC, ten of this method's conduction edges were within about 0.8 eV, as often high as low. MgO's was about 3 eV too low, and that of an oxide of Al and Ti 1.5 eV too high. So a change in the barrier for electrons between insulators was no better than predicting none.", "caveats": ["By our own rule, a cell is partly crystallised if its cations' strongest Bragg peak is over half a perfect crystal's. Glassy ones have 0.15 to 0.4 of it, and some lie between.", "The hybrid's gaps of these glasses can miss those of real films by about 2 eV either way. Silica's is 9.9 eV against a measured 8.9 (Afanas'ev and Stesmans, 2000), and MgO's barriers on GaN are 2.3 eV for holes and 0.1 for electrons, against a measured 1.2 and 2.8 (Supardan and colleagues, 2019)."], "against_photoemission": "This very pair wasn't compared. In the check's Al₂O₃ on GaN, the insulator's conduction edge over the channel's valence edge is 0.13 eV above the median of 3 series of measurements (whose values span 0.8 eV), and the barrier for holes is within 0.1 eV of the median of 2 series of measurements (whose values span 0.8 eV). Nitrogen moves the valence edge, and this design may miss by another amount.", "quench_ps": 13.8, "partly_crystallised": false, "strongest_bragg_peak_of_the_cations": 0.222, "barriers_ev": {"electrons": 2.961, "holes": 0.321}, "r2scan_gap_at_one_k_point_ev": 0.885, "largest_force_left_ev_angstrom": 0.078, "structure_from_learned_potential": {"lattice_angstrom": [[9.567, 5.524, 0.0], [-9.567, 5.524, 0.0], [0.0, 0.0, 47.202]], "sites_fractional": [["Ga", 0.0004, 0.4943, 0.5951], ["Ga", 0.1678, 0.8332, 0.5916], ["Ga", 0.9957, 0.992, 0.5952], ["Ga", 0.1538, 0.3225, 0.5956], ["Ga", 0.3395, 0.6688, 0.5941], ["Ga", 0.3289, 0.1723, 0.5953], ["Ga", 0.5024, 0.4974, 0.592], ["Ga", 0.6645, 0.8269, 0.5924], ["Ga", 0.4973, 0.0004, 0.5908], ["Ga", 0.666, 0.3298, 0.5968], ["Ga", 0.839, 0.6604, 0.5918], ["Ga", 0.8277, 0.1603, 0.5944], ["N", 0.1691, 0.6634, 0.5817], ["N", 0.3309, 0.0049, 0.5804], ["N", 0.1594, 0.1612, 0.5807], ["N", 0.3283, 0.4945, 0.5831], ["N", 0.501, 0.8334, 0.5794], ["N", 0.5, 0.329, 0.581], ["N", 0.6693, 0.6633, 0.5793], ["N", 0.8322, 0.9957, 0.5809], ["N", 0.6654, 0.165, 0.5802], ["N", 0.8341, 0.4915, 0.5801], ["N", 0.0015, 0.8321, 0.5796], ["N", 0.9937, 0.3276, 0.5807], ["Ga", 0.1665, 0.6654, 0.5394], ["Ga", 0.3329, 0.0016, 0.5389], ["Ga", 0.1656, 0.1657, 0.5396], ["Ga", 0.3319, 0.4987, 0.5399], ["Ga", 0.5004, 0.8334, 0.5383], ["Ga", 0.5006, 0.3318, 0.5395], ["Ga", 0.6674, 0.6664, 0.5384], ["Ga", 0.8339, 0.0001, 0.5394], ["Ga", 0.6676, 0.1678, 0.5392], ["Ga", 0.8331, 0.4978, 0.5393], ["Ga", 0.9999, 0.8339, 0.5386], ["Ga", 0.999, 0.3326, 0.5394], ["N", 0.0, 0.5, 0.5258], ["N", 0.1667, 0.8333, 0.5258], ["N", 0.0, 0.0, 0.5258], ["N", 0.1667, 0.3333, 0.5258], ["N", 0.3333, 0.6667, 0.5258], ["N", 0.3333, 0.1667, 0.5258], ["N", 0.5, 0.5, 0.5258], ["N", 0.6667, 0.8333, 0.5258], ["N", 0.5, 0.0, 0.5258], ["N", 0.6667, 0.3333, 0.5258], ["N", 0.8333, 0.6667, 0.5258], ["N", 0.8333, 0.1667, 0.5258], ["Ga", 0.0, 0.5, 0.4844], ["Ga", 0.1667, 0.8333, 0.4844], ["Ga", 0.0, 0.0, 0.4844], ["Ga", 0.1667, 0.3333, 0.4844], ["Ga", 0.3333, 0.6667, 0.4844], ["Ga", 0.3333, 0.1667, 0.4844], ["Ga", 0.5, 0.5, 0.4844], ["Ga", 0.6667, 0.8333, 0.4844], ["Ga", 0.5, 0.0, 0.4844], ["Ga", 0.6667, 0.3333, 0.4844], ["Ga", 0.8333, 0.6667, 0.4844], ["Ga", 0.8333, 0.1667, 0.4844], ["N", 0.1667, 0.6667, 0.4708], ["N", 0.3333, 1.0, 0.4708], ["N", 0.1667, 0.1667, 0.4708], ["N", 0.3333, 0.5, 0.4708], ["N", 0.5, 0.8333, 0.4708], ["N", 0.5, 0.3333, 0.4708], ["N", 0.6667, 0.6667, 0.4708], ["N", 0.8333, 1.0, 0.4708], ["N", 0.6667, 0.1667, 0.4708], ["N", 0.8333, 0.5, 0.4708], ["N", 0.0, 0.8333, 0.4708], ["N", 1.0, 0.3333, 0.4708], ["Ga", 0.1667, 0.6667, 0.4293], ["Ga", 0.3333, 1.0, 0.4293], ["Ga", 0.1667, 0.1667, 0.4293], ["Ga", 0.3333, 0.5, 0.4293], ["Ga", 0.5, 0.8333, 0.4293], ["Ga", 0.5, 0.3333, 0.4293], ["Ga", 0.6667, 0.6667, 0.4293], ["Ga", 0.8333, 1.0, 0.4293], ["Ga", 0.6667, 0.1667, 0.4293], ["Ga", 0.8333, 0.5, 0.4293], ["Ga", 0.0, 0.8333, 0.4293], ["Ga", 1.0, 0.3333, 0.4293], ["N", 0.0, 0.5, 0.4158], ["N", 0.1667, 0.8333, 0.4158], ["N", 0.0, 0.0, 0.4158], ["N", 0.1667, 0.3333, 0.4158], ["N", 0.3333, 0.6667, 0.4158], ["N", 0.3333, 0.1667, 0.4158], ["N", 0.5, 0.5, 0.4158], ["N", 0.6667, 0.8333, 0.4158], ["N", 0.5, 0.0, 0.4158], ["N", 0.6667, 0.3333, 0.4158], ["N", 0.8333, 0.6667, 0.4158], ["N", 0.8333, 0.1667, 0.4158], ["Ga", 0.0, 0.5, 0.3743], ["Ga", 0.1667, 0.8333, 0.3743], ["Ga", 0.0, 0.0, 0.3743], ["Ga", 0.1667, 0.3333, 0.3743], ["Ga", 0.3333, 0.6667, 0.3743], ["Ga", 0.3333, 0.1667, 0.3743], ["Ga", 0.5, 0.5, 0.3743], ["Ga", 0.6667, 0.8333, 0.3743], ["Ga", 0.5, 0.0, 0.3743], ["Ga", 0.6667, 0.3333, 0.3743], ["Ga", 0.8333, 0.6667, 0.3743], ["Ga", 0.8333, 0.1667, 0.3743], ["N", 0.1667, 0.6667, 0.3608], ["N", 0.3333, 1.0, 0.3608], ["N", 0.1667, 0.1667, 0.3608], ["N", 0.3333, 0.5, 0.3608], ["N", 0.5, 0.8333, 0.3608], ["N", 0.5, 0.3333, 0.3608], ["N", 0.6667, 0.6667, 0.3608], ["N", 0.8333, 1.0, 0.3608], ["N", 0.6667, 0.1667, 0.3608], ["N", 0.8333, 0.5, 0.3608], ["N", 0.0, 0.8333, 0.3608], ["N", 1.0, 0.3333, 0.3608], ["H", 0.3333, 1.0, 0.3392], ["H", 0.1667, 0.1667, 0.3392], ["H", 0.3333, 0.5, 0.3392], ["H", 0.5, 0.8333, 0.3392], ["H", 0.6667, 0.6667, 0.3392], ["H", 0.6667, 0.1667, 0.3392], ["H", 0.8333, 0.5, 0.3392], ["H", 0.0, 0.8333, 0.3392], ["H", 1.0, 0.3333, 0.3392], ["Ga", 0.0136, 0.5082, 0.9998], ["Ga", 0.1808, 0.8407, 0.9992], ["Ga", 0.9973, 0.9992, 0.0015], ["Ga", 0.1617, 0.3311, 0.9986], ["Ga", 0.3322, 0.6668, 0.0009], ["Ga", 0.3271, 0.1698, 0.0031], ["Ga", 0.4955, 0.5046, 0.9994], ["Ga", 0.6673, 0.8353, 0.9981], ["Ga", 0.5009, 0.0132, 0.0025], ["Ga", 0.6643, 0.3397, 0.0015], ["Ga", 0.8362, 0.6714, 0.0009], ["Ga", 0.8358, 0.1755, 0.0], ["N", 0.1725, 0.6748, 0.0149], ["N", 0.3342, 0.0075, 0.0157], ["N", 0.1602, 0.1652, 0.0151], ["N", 0.3284, 0.498, 0.0136], ["N", 0.502, 0.8402, 0.0114], ["N", 0.497, 0.3381, 0.0143], ["N", 0.6678, 0.6716, 0.0137], ["N", 0.8303, 0.0038, 0.0121], ["N", 0.6699, 0.1752, 0.0138], ["N", 0.8389, 0.5038, 0.0118], ["N", 0.0069, 0.8348, 0.0126], ["N", 0.9995, 0.3365, 0.0138], ["Ga", 0.1675, 0.6679, 0.0555], ["Ga", 0.3325, 0.0002, 0.0561], ["Ga", 0.1658, 0.167, 0.0557], ["Ga", 0.3324, 0.4988, 0.0548], ["Ga", 0.5005, 0.8337, 0.0545], ["Ga", 0.4995, 0.3343, 0.0555], ["Ga", 0.6664, 0.6671, 0.0549], ["Ga", 0.8325, 0.0003, 0.0547], ["Ga", 0.6676, 0.168, 0.0555], ["Ga", 0.835, 0.5007, 0.0546], ["Ga", 0.0018, 0.8335, 0.0548], ["Ga", 0.0006, 0.3339, 0.0549], ["N", 0.0, 0.5, 0.0686], ["N", 0.1667, 0.8333, 0.0686], ["N", 0.0, 0.0, 0.0686], ["N", 0.1667, 0.3333, 0.0686], ["N", 0.3333, 0.6667, 0.0686], ["N", 0.3333, 0.1667, 0.0686], ["N", 0.5, 0.5, 0.0686], ["N", 0.6667, 0.8333, 0.0686], ["N", 0.5, 0.0, 0.0686], ["N", 0.6667, 0.3333, 0.0686], ["N", 0.8333, 0.6667, 0.0686], ["N", 0.8333, 0.1667, 0.0686], ["Ga", 0.0, 0.5, 0.11], ["Ga", 0.1667, 0.8333, 0.11], ["Ga", 0.0, 0.0, 0.11], ["Ga", 0.1667, 0.3333, 0.11], ["Ga", 0.3333, 0.6667, 0.11], ["Ga", 0.3333, 0.1667, 0.11], ["Ga", 0.5, 0.5, 0.11], ["Ga", 0.6667, 0.8333, 0.11], ["Ga", 0.5, 0.0, 0.11], ["Ga", 0.6667, 0.3333, 0.11], ["Ga", 0.8333, 0.6667, 0.11], ["Ga", 0.8333, 0.1667, 0.11], ["N", 0.1667, 0.6667, 0.1236], ["N", 0.3333, 1.0, 0.1236], ["N", 0.1667, 0.1667, 0.1236], ["N", 0.3333, 0.5, 0.1236], ["N", 0.5, 0.8333, 0.1236], ["N", 0.5, 0.3333, 0.1236], ["N", 0.6667, 0.6667, 0.1236], ["N", 0.8333, 1.0, 0.1236], ["N", 0.6667, 0.1667, 0.1236], ["N", 0.8333, 0.5, 0.1236], ["N", 0.0, 0.8333, 0.1236], ["N", 1.0, 0.3333, 0.1236], ["Ga", 0.1667, 0.6667, 0.1651], ["Ga", 0.3333, 1.0, 0.1651], ["Ga", 0.1667, 0.1667, 0.1651], ["Ga", 0.3333, 0.5, 0.1651], ["Ga", 0.5, 0.8333, 0.1651], ["Ga", 0.5, 0.3333, 0.1651], ["Ga", 0.6667, 0.6667, 0.1651], ["Ga", 0.8333, 1.0, 0.1651], ["Ga", 0.6667, 0.1667, 0.1651], ["Ga", 0.8333, 0.5, 0.1651], ["Ga", 0.0, 0.8333, 0.1651], ["Ga", 1.0, 0.3333, 0.1651], ["N", 0.0, 0.5, 0.1786], ["N", 0.1667, 0.8333, 0.1786], ["N", 0.0, 0.0, 0.1786], ["N", 0.1667, 0.3333, 0.1786], ["N", 0.3333, 0.6667, 0.1786], ["N", 0.3333, 0.1667, 0.1786], ["N", 0.5, 0.5, 0.1786], ["N", 0.6667, 0.8333, 0.1786], ["N", 0.5, 0.0, 0.1786], ["N", 0.6667, 0.3333, 0.1786], ["N", 0.8333, 0.6667, 0.1786], ["N", 0.8333, 0.1667, 0.1786], ["Ga", 0.0, 0.5, 0.2201], ["Ga", 0.1667, 0.8333, 0.2201], ["Ga", 0.0, 0.0, 0.2201], ["Ga", 0.1667, 0.3333, 0.2201], ["Ga", 0.3333, 0.6667, 0.2201], ["Ga", 0.3333, 0.1667, 0.2201], ["Ga", 0.5, 0.5, 0.2201], ["Ga", 0.6667, 0.8333, 0.2201], ["Ga", 0.5, 0.0, 0.2201], ["Ga", 0.6667, 0.3333, 0.2201], ["Ga", 0.8333, 0.6667, 0.2201], ["Ga", 0.8333, 0.1667, 0.2201], ["N", 0.1667, 0.6667, 0.2337], ["N", 0.3333, 1.0, 0.2337], ["N", 0.1667, 0.1667, 0.2337], ["N", 0.3333, 0.5, 0.2337], ["N", 0.5, 0.8333, 0.2337], ["N", 0.5, 0.3333, 0.2337], ["N", 0.6667, 0.6667, 0.2337], ["N", 0.8333, 1.0, 0.2337], ["N", 0.6667, 0.1667, 0.2337], ["N", 0.8333, 0.5, 0.2337], ["N", 0.0, 0.8333, 0.2337], ["N", 1.0, 0.3333, 0.2337], ["H", 0.3333, 1.0, 0.2553], ["H", 0.1667, 0.1667, 0.2553], ["H", 0.3333, 0.5, 0.2553], ["H", 0.5, 0.8333, 0.2553], ["H", 0.6667, 0.6667, 0.2553], ["H", 0.6667, 0.1667, 0.2553], ["H", 0.8333, 0.5, 0.2553], ["H", 0.0, 0.8333, 0.2553], ["H", 1.0, 0.3333, 0.2553], ["O", 0.9277, 0.5631, 0.8913], ["B", 0.1721, 0.4534, 0.7925], ["Al", 0.7707, 0.4795, 0.8354], ["O", 0.9867, 0.9773, 0.9614], ["Al", 0.4124, 0.9173, 0.8439], ["O", 0.6743, 0.7869, 0.7219], ["N", 0.797, 0.4802, 0.6849], ["N", 0.9375, 0.5766, 0.8142], ["O", 0.5646, 0.9796, 0.7255], ["O", 0.4022, 0.6896, 0.7211], ["O", 0.3051, 0.1647, 0.963], ["O", 0.8253, 0.645, 0.7199], ["Al", 0.6367, 0.901, 0.7024], ["O", 0.7994, 0.7563, 0.8106], ["O", 0.6206, 0.8394, 0.7712], ["O", 0.3973, 0.5669, 0.7662], ["O", 0.1776, 0.8425, 0.6315], ["O", 0.177, 0.4579, 0.7326], ["Al", 0.8437, 0.8095, 0.7274], ["N", 0.3318, 0.4095, 0.8954], ["Al", 0.14, 0.139, 0.9487], ["O", 0.8476, 0.1683, 0.8338], ["Al", 0.5545, 0.9644, 0.7656], ["O", 0.7969, 0.5341, 0.7692], ["O", 0.7393, 0.6776, 0.6782], ["N", 0.1618, 0.566, 0.7874], ["Al", 0.1656, 0.0834, 0.7195], ["Al", 0.5105, 0.5395, 0.8989], ["N", 0.5407, 0.7222, 0.9008], ["B", 0.9762, 0.4823, 0.8854], ["Al", 0.24, 0.2288, 0.8873], ["Al", 0.7697, 0.4714, 0.734], ["N", 0.8544, 0.6542, 0.6315], ["N", 0.7626, 0.6239, 0.8543], ["B", 0.484, 0.381, 0.7097], ["O", 0.9872, 0.2963, 0.6865], ["O", 0.7125, 0.341, 0.8089], ["Al", 0.8225, 0.652, 0.8905], ["B", 0.5271, 0.7903, 0.646], ["Al", 0.4672, 0.2352, 0.8488], ["O", 0.4398, 0.3459, 0.8283], ["B", 0.4452, 0.7423, 0.8789], ["O", 0.8031, 0.005, 0.6842], ["Al", 0.2193, 0.489, 0.8905], ["O", 0.2974, 0.133, 0.8652], ["Al", 0.9653, 0.1261, 0.7019], ["O", 0.6262, 0.35, 0.9623], ["N", 0.5784, 0.3406, 0.7258], ["Al", 0.874, 0.4292, 0.7853], ["N", 0.6899, 0.32, 0.6365], ["O", 0.7701, 0.0994, 0.6329], ["O", 0.8795, 0.824, 0.9078], ["Al", 0.9021, 0.6974, 0.787], ["Al", 0.4662, 0.1995, 0.9481], ["O", 0.0608, 0.9453, 0.8594], ["Al", 0.1017, 0.4203, 0.6592], ["B", 0.7845, 0.2455, 0.9387], ["O", 0.3849, 0.2887, 0.7723], ["B", 0.7697, 0.7383, 0.8397], ["Al", 0.8124, 0.9733, 0.6474], ["Al", 0.2926, 0.5341, 0.7003], ["O", 0.3936, 0.7423, 0.6329], ["O", 0.6434, 0.3381, 0.863], ["O", 0.8434, 0.0453, 0.8877], ["Al", 0.6413, 0.142, 0.6462], ["B", 0.2007, 0.576, 0.9486], ["O", 0.6753, 0.8263, 0.9568], ["O", 0.5193, 0.1178, 0.7712], ["O", 0.7555, 0.2898, 0.9166], ["N", 0.1805, 0.3353, 0.7906], ["O", 0.1252, 0.2747, 0.9623], ["Al", 0.3375, 0.8661, 0.6468], ["O", 0.1715, 0.7211, 0.7327], ["B", 0.7931, 0.6055, 0.6915], ["Al", 0.0101, 0.8146, 0.6474], ["O", 0.4527, 0.8776, 0.9351], ["Al", 0.53, 0.6969, 0.746], ["Al", 0.4399, 0.013, 0.7059], ["Al", 0.0144, 0.2006, 0.7682], ["Al", 0.9869, 0.0004, 0.8865], ["Al", 0.8476, 0.4872, 0.6474], ["O", 0.3699, 0.8355, 0.7673], ["N", 0.022, 0.3953, 0.8788], ["O", 0.8122, 0.1973, 0.9603], ["Al", 0.1302, 0.1555, 0.6488], ["O", 0.4805, 0.0593, 0.9638], ["O", 0.515, 0.5276, 0.9609], ["N", 0.515, 0.882, 0.8677], ["N", 0.6557, 0.8026, 0.6336], ["O", 0.3002, 0.2233, 0.6329], ["O", 0.0808, 0.5265, 0.9638], ["O", 0.5345, 0.8462, 0.6716], ["Al", 0.6579, 0.518, 0.949], ["O", 0.1916, 0.094, 0.8189], ["O", 0.0017, 0.4818, 0.6354], ["O", 0.2544, 0.8494, 0.9629], ["O", 0.1276, 0.0991, 0.9129], ["N", 0.6634, 0.519, 0.9105], ["O", 0.9043, 0.2762, 0.787], ["N", 0.9843, 0.9755, 0.6372], ["Al", 0.1508, 0.7245, 0.6959], ["Al", 0.453, 0.2063, 0.7512], ["O", 0.748, 0.8379, 0.8512], ["Al", 0.2331, 0.8686, 0.7554], ["O", 0.477, 0.2216, 0.9125], ["O", 0.8652, 0.8124, 0.7637], ["O", 0.0799, 0.2725, 0.6327], ["Al", 0.9422, 0.2092, 0.8647], ["O", 0.8917, 0.4153, 0.7412], ["O", 0.1588, 0.1991, 0.745], ["Al", 0.6209, 0.3213, 0.6825], ["Al", 0.4994, 0.7494, 0.9385], ["B", 0.1734, 0.0505, 0.846], ["N", 0.4771, 0.3515, 0.6808], ["O", 0.3224, 0.6378, 0.87], ["O", 0.0972, 0.7968, 0.7814], ["Al", 0.2695, 0.641, 0.7525], ["O", 0.204, 0.5696, 0.9207], ["O", 0.8932, 0.0595, 0.7912], ["O", 0.9797, 0.9701, 0.7174], ["O", 0.0861, 0.1859, 0.8677], ["O", 0.0352, 0.7702, 0.6811], ["O", 0.4069, 0.4358, 0.7219], ["O", 0.339, 0.641, 0.9617], ["B", 0.3867, 0.9202, 0.9525], ["O", 0.4826, 0.0947, 0.833], ["O", 0.4811, 0.0123, 0.6306], ["O", 0.5753, 0.138, 0.6816], ["N", 0.3101, 0.0398, 0.7306], ["Al", 0.6011, 0.1659, 0.8046], ["Al", 0.3928, 0.3914, 0.6537], ["O", 0.9305, 0.1883, 0.7345], ["O", 0.2558, 0.8083, 0.8302], ["O", 0.815, 0.6722, 0.9608], ["Al", 0.6405, 0.3442, 0.9], ["Al", 0.2987, 0.2656, 0.8056], ["Al", 0.3036, 0.382, 0.7544], ["Al", 0.6904, 0.6528, 0.643], ["Al", 0.6806, 0.8963, 0.8773], ["Al", 0.1263, 0.6905, 0.8086], ["O", 0.1484, 0.5711, 0.6855], ["O", 0.5329, 0.5093, 0.6309], ["O", 0.1341, 0.1528, 0.6861], ["O", 0.3167, 0.8768, 0.6832], ["Al", 0.8399, 0.8325, 0.9446], ["N", 0.2861, 0.4622, 0.6651], ["B", 0.832, 0.1466, 0.8045], ["Al", 0.7847, 0.8771, 0.7868], ["Al", 0.9934, 0.3652, 0.7215], ["O", 0.6769, 0.0635, 0.7969]]}, "structure_after_r2scan": {"lattice_angstrom": [[9.567, 5.524, 0.0], [-9.567, 5.524, 0.0], [0.0, 0.0, 47.202]], "sites_fractional": [["Ga", 0.0001, 0.4949, 0.5959], ["Ga", 0.1674, 0.8342, 0.5925], ["Ga", 0.9957, 0.9935, 0.5959], ["Ga", 0.1542, 0.3239, 0.5962], ["Ga", 0.3391, 0.6704, 0.5948], ["Ga", 0.3295, 0.174, 0.5962], ["Ga", 0.503, 0.4982, 0.5933], ["Ga", 0.6641, 0.8277, 0.5932], ["Ga", 0.4975, 0.0018, 0.5918], ["Ga", 0.6684, 0.3302, 0.596], ["Ga", 0.8389, 0.6618, 0.5923], ["Ga", 0.8265, 0.1611, 0.5954], ["N", 0.169, 0.6646, 0.582], ["N", 0.3311, 0.0057, 0.5809], ["N", 0.1603, 0.1627, 0.5811], ["N", 0.3293, 0.4963, 0.5835], ["N", 0.5008, 0.8345, 0.5798], ["N", 0.4998, 0.3303, 0.5812], ["N", 0.6687, 0.664, 0.5796], ["N", 0.8319, 0.9967, 0.5813], ["N", 0.665, 0.1634, 0.5798], ["N", 0.8361, 0.4946, 0.5799], ["N", 0.002, 0.8338, 0.5799], ["N", 0.9932, 0.3281, 0.5811], ["Ga", 0.1664, 0.6656, 0.5399], ["Ga", 0.333, 0.0019, 0.5394], ["Ga", 0.1657, 0.1658, 0.54], ["Ga", 0.3321, 0.499, 0.5403], ["Ga", 0.5005, 0.8338, 0.5388], ["Ga", 0.5003, 0.3321, 0.5399], ["Ga", 0.6673, 0.6664, 0.5389], ["Ga", 0.8338, 0.0003, 0.5399], ["Ga", 0.6674, 0.1672, 0.5392], ["Ga", 0.8336, 0.4985, 0.5394], ["Ga", 0.0001, 0.8342, 0.539], ["Ga", 0.9986, 0.3326, 0.5399], ["N", 0.0, 0.5, 0.5258], ["N", 0.1667, 0.8333, 0.5258], ["N", 0.0, 0.0, 0.5258], ["N", 0.1667, 0.3333, 0.5258], ["N", 0.3333, 0.6667, 0.5258], ["N", 0.3333, 0.1667, 0.5258], ["N", 0.5, 0.5, 0.5258], ["N", 0.6667, 0.8333, 0.5258], ["N", 0.5, 0.0, 0.5258], ["N", 0.6667, 0.3333, 0.5258], ["N", 0.8333, 0.6667, 0.5258], ["N", 0.8333, 0.1667, 0.5258], ["Ga", 0.0, 0.5, 0.4844], ["Ga", 0.1667, 0.8333, 0.4844], ["Ga", 0.0, 0.0, 0.4844], ["Ga", 0.1667, 0.3333, 0.4844], ["Ga", 0.3333, 0.6667, 0.4844], ["Ga", 0.3333, 0.1667, 0.4844], ["Ga", 0.5, 0.5, 0.4844], ["Ga", 0.6667, 0.8333, 0.4844], ["Ga", 0.5, 0.0, 0.4844], ["Ga", 0.6667, 0.3333, 0.4844], ["Ga", 0.8333, 0.6667, 0.4844], ["Ga", 0.8333, 0.1667, 0.4844], ["N", 0.1667, 0.6667, 0.4708], ["N", 0.3333, 1.0, 0.4708], ["N", 0.1667, 0.1667, 0.4708], ["N", 0.3333, 0.5, 0.4708], ["N", 0.5, 0.8333, 0.4708], ["N", 0.5, 0.3333, 0.4708], ["N", 0.6667, 0.6667, 0.4708], ["N", 0.8333, 1.0, 0.4708], ["N", 0.6667, 0.1667, 0.4708], ["N", 0.8333, 0.5, 0.4708], ["N", 0.0, 0.8333, 0.4708], ["N", 1.0, 0.3333, 0.4708], ["Ga", 0.1667, 0.6667, 0.4293], ["Ga", 0.3333, 1.0, 0.4293], ["Ga", 0.1667, 0.1667, 0.4293], ["Ga", 0.3333, 0.5, 0.4293], ["Ga", 0.5, 0.8333, 0.4293], ["Ga", 0.5, 0.3333, 0.4293], ["Ga", 0.6667, 0.6667, 0.4293], ["Ga", 0.8333, 1.0, 0.4293], ["Ga", 0.6667, 0.1667, 0.4293], ["Ga", 0.8333, 0.5, 0.4293], ["Ga", 0.0, 0.8333, 0.4293], ["Ga", 1.0, 0.3333, 0.4293], ["N", 0.0, 0.5, 0.4158], ["N", 0.1667, 0.8333, 0.4158], ["N", 0.0, 0.0, 0.4158], ["N", 0.1667, 0.3333, 0.4158], ["N", 0.3333, 0.6667, 0.4158], ["N", 0.3333, 0.1667, 0.4158], ["N", 0.5, 0.5, 0.4158], ["N", 0.6667, 0.8333, 0.4158], ["N", 0.5, 0.0, 0.4158], ["N", 0.6667, 0.3333, 0.4158], ["N", 0.8333, 0.6667, 0.4158], ["N", 0.8333, 0.1667, 0.4158], ["Ga", 0.0, 0.5, 0.3743], ["Ga", 0.1667, 0.8333, 0.3743], ["Ga", 0.0, 0.0, 0.3743], ["Ga", 0.1667, 0.3333, 0.3743], ["Ga", 0.3333, 0.6667, 0.3743], ["Ga", 0.3333, 0.1667, 0.3743], ["Ga", 0.5, 0.5, 0.3743], ["Ga", 0.6667, 0.8333, 0.3743], ["Ga", 0.5, 0.0, 0.3743], ["Ga", 0.6667, 0.3333, 0.3743], ["Ga", 0.8333, 0.6667, 0.3743], ["Ga", 0.8333, 0.1667, 0.3743], ["N", 0.1667, 0.6667, 0.3608], ["N", 0.3333, 1.0, 0.3608], ["N", 0.1667, 0.1667, 0.3608], ["N", 0.3333, 0.5, 0.3608], ["N", 0.5, 0.8333, 0.3608], ["N", 0.5, 0.3333, 0.3608], ["N", 0.6667, 0.6667, 0.3608], ["N", 0.8333, 1.0, 0.3608], ["N", 0.6667, 0.1667, 0.3608], ["N", 0.8333, 0.5, 0.3608], ["N", 0.0, 0.8333, 0.3608], ["N", 1.0, 0.3333, 0.3608], ["H", 0.3333, 1.0, 0.3392], ["H", 0.1667, 0.1667, 0.3392], ["H", 0.3333, 0.5, 0.3392], ["H", 0.5, 0.8333, 0.3392], ["H", 0.6667, 0.6667, 0.3392], ["H", 0.6667, 0.1667, 0.3392], ["H", 0.8333, 0.5, 0.3392], ["H", 0.0, 0.8333, 0.3392], ["H", 1.0, 0.3333, 0.3392], ["Ga", 0.0146, 0.506, 0.9993], ["Ga", 0.1816, 0.839, 0.9989], ["Ga", 0.9986, 0.9984, 0.0011], ["Ga", 0.1631, 0.3299, 0.9987], ["Ga", 0.3327, 0.6647, 0.0004], ["Ga", 0.3286, 0.1685, 0.0029], ["Ga", 0.4967, 0.5036, 0.9997], ["Ga", 0.6679, 0.8332, 0.9975], ["Ga", 0.5019, 0.0107, 0.002], ["Ga", 0.6651, 0.3386, 0.0011], ["Ga", 0.8365, 0.67, 0.0006], ["Ga", 0.8364, 0.174, 0.9997], ["N", 0.173, 0.673, 0.0147], ["N", 0.3356, 0.0059, 0.0155], ["N", 0.1615, 0.1635, 0.0151], ["N", 0.3293, 0.4968, 0.014], ["N", 0.503, 0.8386, 0.0114], ["N", 0.4979, 0.3367, 0.0145], ["N", 0.6693, 0.6712, 0.014], ["N", 0.8312, 0.0025, 0.012], ["N", 0.6705, 0.1738, 0.0136], ["N", 0.8399, 0.5026, 0.0118], ["N", 0.0076, 0.8338, 0.0125], ["N", 0.0001, 0.3345, 0.0138], ["Ga", 0.1675, 0.6677, 0.0552], ["Ga", 0.3326, 0.0001, 0.0559], ["Ga", 0.1659, 0.1668, 0.0556], ["Ga", 0.3324, 0.4987, 0.0548], ["Ga", 0.5006, 0.8334, 0.0542], ["Ga", 0.4995, 0.3342, 0.0554], ["Ga", 0.6666, 0.6672, 0.0549], ["Ga", 0.8325, 0.0001, 0.0544], ["Ga", 0.6676, 0.1679, 0.0552], ["Ga", 0.8351, 0.5006, 0.0543], ["Ga", 0.0019, 0.8333, 0.0545], ["Ga", 0.0006, 0.3337, 0.0548], ["N", 0.0, 0.5, 0.0686], ["N", 0.1667, 0.8333, 0.0686], ["N", 0.0, 0.0, 0.0686], ["N", 0.1667, 0.3333, 0.0686], ["N", 0.3333, 0.6667, 0.0686], ["N", 0.3333, 0.1667, 0.0686], ["N", 0.5, 0.5, 0.0686], ["N", 0.6667, 0.8333, 0.0686], ["N", 0.5, 0.0, 0.0686], ["N", 0.6667, 0.3333, 0.0686], ["N", 0.8333, 0.6667, 0.0686], ["N", 0.8333, 0.1667, 0.0686], ["Ga", 0.0, 0.5, 0.11], ["Ga", 0.1667, 0.8333, 0.11], ["Ga", 0.0, 0.0, 0.11], ["Ga", 0.1667, 0.3333, 0.11], ["Ga", 0.3333, 0.6667, 0.11], ["Ga", 0.3333, 0.1667, 0.11], ["Ga", 0.5, 0.5, 0.11], ["Ga", 0.6667, 0.8333, 0.11], ["Ga", 0.5, 0.0, 0.11], ["Ga", 0.6667, 0.3333, 0.11], ["Ga", 0.8333, 0.6667, 0.11], ["Ga", 0.8333, 0.1667, 0.11], ["N", 0.1667, 0.6667, 0.1236], ["N", 0.3333, 1.0, 0.1236], ["N", 0.1667, 0.1667, 0.1236], ["N", 0.3333, 0.5, 0.1236], ["N", 0.5, 0.8333, 0.1236], ["N", 0.5, 0.3333, 0.1236], ["N", 0.6667, 0.6667, 0.1236], ["N", 0.8333, 1.0, 0.1236], ["N", 0.6667, 0.1667, 0.1236], ["N", 0.8333, 0.5, 0.1236], ["N", 0.0, 0.8333, 0.1236], ["N", 1.0, 0.3333, 0.1236], ["Ga", 0.1667, 0.6667, 0.1651], ["Ga", 0.3333, 1.0, 0.1651], ["Ga", 0.1667, 0.1667, 0.1651], ["Ga", 0.3333, 0.5, 0.1651], ["Ga", 0.5, 0.8333, 0.1651], ["Ga", 0.5, 0.3333, 0.1651], ["Ga", 0.6667, 0.6667, 0.1651], ["Ga", 0.8333, 1.0, 0.1651], ["Ga", 0.6667, 0.1667, 0.1651], ["Ga", 0.8333, 0.5, 0.1651], ["Ga", 0.0, 0.8333, 0.1651], ["Ga", 1.0, 0.3333, 0.1651], ["N", 0.0, 0.5, 0.1786], ["N", 0.1667, 0.8333, 0.1786], ["N", 0.0, 0.0, 0.1786], ["N", 0.1667, 0.3333, 0.1786], ["N", 0.3333, 0.6667, 0.1786], ["N", 0.3333, 0.1667, 0.1786], ["N", 0.5, 0.5, 0.1786], ["N", 0.6667, 0.8333, 0.1786], ["N", 0.5, 0.0, 0.1786], ["N", 0.6667, 0.3333, 0.1786], ["N", 0.8333, 0.6667, 0.1786], ["N", 0.8333, 0.1667, 0.1786], ["Ga", 0.0, 0.5, 0.2201], ["Ga", 0.1667, 0.8333, 0.2201], ["Ga", 0.0, 0.0, 0.2201], ["Ga", 0.1667, 0.3333, 0.2201], ["Ga", 0.3333, 0.6667, 0.2201], ["Ga", 0.3333, 0.1667, 0.2201], ["Ga", 0.5, 0.5, 0.2201], ["Ga", 0.6667, 0.8333, 0.2201], ["Ga", 0.5, 0.0, 0.2201], ["Ga", 0.6667, 0.3333, 0.2201], ["Ga", 0.8333, 0.6667, 0.2201], ["Ga", 0.8333, 0.1667, 0.2201], ["N", 0.1667, 0.6667, 0.2337], ["N", 0.3333, 1.0, 0.2337], ["N", 0.1667, 0.1667, 0.2337], ["N", 0.3333, 0.5, 0.2337], ["N", 0.5, 0.8333, 0.2337], ["N", 0.5, 0.3333, 0.2337], ["N", 0.6667, 0.6667, 0.2337], ["N", 0.8333, 1.0, 0.2337], ["N", 0.6667, 0.1667, 0.2337], ["N", 0.8333, 0.5, 0.2337], ["N", 0.0, 0.8333, 0.2337], ["N", 1.0, 0.3333, 0.2337], ["H", 0.3333, 1.0, 0.2553], ["H", 0.1667, 0.1667, 0.2553], ["H", 0.3333, 0.5, 0.2553], ["H", 0.5, 0.8333, 0.2553], ["H", 0.6667, 0.6667, 0.2553], ["H", 0.6667, 0.1667, 0.2553], ["H", 0.8333, 0.5, 0.2553], ["H", 0.0, 0.8333, 0.2553], ["H", 1.0, 0.3333, 0.2553], ["O", 0.9364, 0.5739, 0.8867], ["B", 0.1635, 0.4547, 0.7943], ["Al", 0.7536, 0.4838, 0.8376], ["O", 0.9897, 0.9764, 0.9611], ["Al", 0.4102, 0.923, 0.846], ["O", 0.6703, 0.7868, 0.7235], ["N", 0.7887, 0.4838, 0.6839], ["N", 0.9309, 0.5876, 0.82], ["O", 0.5628, 0.9814, 0.7268], ["O", 0.3986, 0.6943, 0.7225], ["O", 0.3076, 0.16, 0.963], ["O", 0.8215, 0.6442, 0.7213], ["Al", 0.6341, 0.901, 0.7038], ["O", 0.7896, 0.7512, 0.8122], ["O", 0.6182, 0.8421, 0.7726], ["O", 0.3895, 0.5739, 0.7681], ["O", 0.1776, 0.8451, 0.6323], ["O", 0.1772, 0.4583, 0.7339], ["Al", 0.84, 0.809, 0.7291], ["N", 0.3572, 0.421, 0.8895], ["Al", 0.1444, 0.1381, 0.9485], ["O", 0.8485, 0.1696, 0.8345], ["Al", 0.552, 0.9673, 0.7672], ["O", 0.8187, 0.5385, 0.7714], ["O", 0.7458, 0.6895, 0.6793], ["N", 0.1438, 0.5631, 0.7895], ["Al", 0.164, 0.0849, 0.7211], ["Al", 0.5435, 0.5545, 0.8882], ["N", 0.5524, 0.7281, 0.8993], ["B", 0.988, 0.4945, 0.881], ["Al", 0.2494, 0.2367, 0.8864], ["Al", 0.7735, 0.4754, 0.7366], ["N", 0.8544, 0.6568, 0.6319], ["N", 0.7196, 0.6195, 0.8577], ["B", 0.4832, 0.3894, 0.7117], ["O", 0.9904, 0.2936, 0.6865], ["O", 0.7119, 0.3474, 0.8112], ["Al", 0.8288, 0.6566, 0.8905], ["B", 0.5255, 0.7898, 0.647], ["Al", 0.4651, 0.2346, 0.8494], ["O", 0.4411, 0.3464, 0.8286], ["B", 0.4511, 0.7535, 0.8799], ["O", 0.8002, 0.0042, 0.6854], ["Al", 0.2338, 0.4915, 0.8882], ["O", 0.2954, 0.1287, 0.8651], ["Al", 0.9631, 0.1245, 0.7031], ["O", 0.6256, 0.3469, 0.9623], ["N", 0.5793, 0.3492, 0.7283], ["Al", 0.8837, 0.4396, 0.792], ["N", 0.6968, 0.3208, 0.6344], ["O", 0.7668, 0.0984, 0.6337], ["O", 0.8865, 0.8274, 0.9077], ["Al", 0.9024, 0.7027, 0.7896], ["Al", 0.4686, 0.1934, 0.9479], ["O", 0.0563, 0.9471, 0.8589], ["Al", 0.1044, 0.4233, 0.6603], ["B", 0.795, 0.2471, 0.9382], ["O", 0.3838, 0.2971, 0.773], ["B", 0.7489, 0.7401, 0.8405], ["Al", 0.8099, 0.9737, 0.6486], ["Al", 0.2961, 0.5371, 0.7019], ["O", 0.3926, 0.7451, 0.6334], ["O", 0.6404, 0.341, 0.8639], ["O", 0.8502, 0.052, 0.8882], ["Al", 0.6402, 0.1474, 0.6473], ["B", 0.2031, 0.5604, 0.9486], ["O", 0.6785, 0.8231, 0.9568], ["O", 0.5176, 0.1222, 0.7724], ["O", 0.7682, 0.2958, 0.9164], ["N", 0.1774, 0.3396, 0.7919], ["O", 0.1304, 0.2731, 0.9626], ["Al", 0.3371, 0.868, 0.6481], ["O", 0.1687, 0.7242, 0.7345], ["B", 0.7932, 0.6095, 0.6925], ["Al", 0.0094, 0.8159, 0.6487], ["O", 0.4521, 0.8647, 0.9358], ["Al", 0.5245, 0.7, 0.7475], ["Al", 0.4374, 0.0142, 0.7074], ["Al", 0.0134, 0.2047, 0.7687], ["Al", 0.9931, 0.009, 0.8867], ["Al", 0.8439, 0.4864, 0.6475], ["O", 0.367, 0.8379, 0.7691], ["N", 0.0346, 0.4069, 0.8758], ["O", 0.817, 0.1951, 0.9599], ["Al", 0.13, 0.1581, 0.6498], ["O", 0.4821, 0.0519, 0.9633], ["O", 0.5168, 0.5275, 0.9617], ["N", 0.5167, 0.896, 0.8702], ["N", 0.6541, 0.8026, 0.6342], ["O", 0.3004, 0.2251, 0.6337], ["O", 0.0825, 0.518, 0.9637], ["O", 0.5326, 0.8436, 0.6727], ["Al", 0.6559, 0.5162, 0.9484], ["O", 0.1909, 0.0966, 0.8188], ["O", 0.0044, 0.4868, 0.636], ["O", 0.2544, 0.8442, 0.9628], ["O", 0.1365, 0.1073, 0.9126], ["N", 0.6739, 0.52, 0.9106], ["O", 0.9016, 0.2819, 0.7883], ["N", 0.9832, 0.9774, 0.6378], ["Al", 0.149, 0.724, 0.6976], ["Al", 0.4502, 0.2102, 0.7528], ["O", 0.736, 0.8487, 0.8491], ["Al", 0.2303, 0.871, 0.7575], ["O", 0.4832, 0.2153, 0.9125], ["O", 0.86, 0.8105, 0.7655], ["O", 0.0831, 0.2766, 0.6331], ["Al", 0.9491, 0.2169, 0.8644], ["O", 0.8875, 0.4139, 0.736], ["O", 0.159, 0.2044, 0.7457], ["Al", 0.6188, 0.3237, 0.6882], ["Al", 0.5021, 0.7371, 0.9373], ["B", 0.1718, 0.0503, 0.8457], ["N", 0.4729, 0.3501, 0.6833], ["O", 0.3264, 0.6515, 0.871], ["O", 0.0956, 0.8005, 0.7841], ["Al", 0.2645, 0.643, 0.7544], ["O", 0.2074, 0.5426, 0.9212], ["O", 0.8911, 0.0627, 0.7915], ["O", 0.9774, 0.9706, 0.7195], ["O", 0.0923, 0.193, 0.868], ["O", 0.0355, 0.7708, 0.6821], ["O", 0.4112, 0.451, 0.7234], ["O", 0.3401, 0.6327, 0.9619], ["B", 0.3872, 0.9108, 0.9524], ["O", 0.4836, 0.0977, 0.8336], ["O", 0.4804, 0.0148, 0.6316], ["O", 0.5745, 0.1429, 0.683], ["N", 0.3083, 0.0423, 0.7322], ["Al", 0.6025, 0.1723, 0.8054], ["Al", 0.3943, 0.3932, 0.6555], ["O", 0.93, 0.1907, 0.7351], ["O", 0.2522, 0.8142, 0.8331], ["O", 0.8154, 0.6706, 0.9609], ["Al", 0.645, 0.3437, 0.9008], ["Al", 0.2974, 0.2703, 0.8062], ["Al", 0.2995, 0.3892, 0.7553], ["Al", 0.6917, 0.6546, 0.6445], ["Al", 0.6828, 0.9082, 0.8778], ["Al", 0.1209, 0.6956, 0.812], ["O", 0.1459, 0.5699, 0.6872], ["O", 0.5345, 0.5096, 0.6321], ["O", 0.1318, 0.1489, 0.687], ["O", 0.3157, 0.878, 0.6845], ["Al", 0.8423, 0.8309, 0.9442], ["N", 0.2885, 0.4658, 0.6665], ["B", 0.8305, 0.1492, 0.8052], ["Al", 0.7811, 0.8785, 0.7884], ["Al", 0.9955, 0.3668, 0.7208], ["O", 0.6762, 0.0681, 0.7977]]}, "definitions": "The barrier for holes is the channel's valence edge less the insulator's, and that for electrons is the insulator's conduction edge less the channel's. By our own rule, the glass's valence edge passes over one filled level for every 20 anions, which in oxides usually puts it 0.2 to 0.7 eV under the highest, and with nitrogen can put it further. Its conduction edge passes over up to as many empty levels that are spread over fewer than ten atoms.", "run_times": ["r²SCAN and HSE06 on the channel's crystal (4 atoms): 11 s on 16 vCPUs (Intel Xeon).", "melt, quench and vibrations of the glass with PET-MAD, 6 runs (130 atoms): 2,277 to 3,212 s each on 4 vCPUs (AMD EPYC).", "r²SCAN relaxation of the glass in the DFT code, 6 runs (130 atoms): 185 to 742 s each on 16 vCPUs (Intel Xeon).", "levels of the glass in the DFT code, once with HSE06 and twice with dielectric-dependent PBE0, 6 runs (130 atoms): 253 to 507 s each on 16 vCPUs (Intel Xeon).", "melt and quench of the insulator on the channel with PET-MAD, 10 runs (318 atoms): 1,314 to 1,953 s each on 16 vCPUs (AMD EPYC, Intel Xeon).", "r²SCAN relaxation of the stack in the DFT code, 10 runs (408 atoms): 375 to 2,450 s each on 16 vCPUs (Intel Xeon)."]}